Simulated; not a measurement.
{"formula": "Ge2AsTe4", "space_group": "C2/m", "property": "surface energy and work function", "of": {"face": "(1 0 0)", "termination": "half a plane of As, with 2 Te at 1.73 Å beneath it as cut"}, "method": {"name": "r²SCAN+rVV10 on a slab", "program": "dft", "known_error": "In our r²SCAN tests, work functions were 0.2 eV too low on average and up to 0.7 (37 faces of 16 crystals), and five elements' mean surface energies within 21% of measurement; compounds' are untested."}, "notes": ["The surface stress is rough: in our test on one face of a metal, it went from 0.8 to 1.9 N/m with the mesh and the thickness.", "The cut leaves half of one plane on each side, and a face that ends in a whole plane can have very different values.", "The cut breaks 10.7 As–Te (2.88 to 2.92 Å) bonds per nm², for the two new faces together.", "The slab is bare and stoichiometric. A learned potential (PET-OMat) chose its cut and starting positions, from which r²SCAN+rVV10 relaxed it. A reconstruction may have been missed, and no other thickness was tried.", "The values leave out spin–orbit coupling."], "caution": "Some of these results are doubtful; see the notes after them.", "values": {"surface_energy_J_per_m2": 0.25, "work_function_eV": 4.76, "tensile_surface_stress_averaged_over_directions_N_per_m": 0.1, "outer_atoms_move_out_from_slab_middle_A": {"As": -0.37}}, "structure": {"cell": {"a": 15.563, "b": 3.984, "c": 7.045, "beta": 116.33}, "sites": [["Ge", "4i", 0.2548, 0, 0.2811], ["As", "2a", 0, 0, 0], ["Te", "4i", 0.1231, 0, 0.4567], ["Te", "4i", 0.3758, 0, 0.0424]], "relaxed_in": "r²SCAN+rVV10", "starting_structure": "a calculated one from the Alexandria database", "slab": {"atoms": 28, "thickness_A": 13.9, "surface_cell": {"a": 7.04, "b": 7.97, "gamma": 90.0}}}, "ground_state": {"method": "r²SCAN+rVV10", "program": "dft", "energy_above_hull_meV_per_atom": 81, "magnetic_order": "none"}, "notes_on_the_results": {"notes": ["The atoms of so soft a crystal can stay where the learned potential left them, with forces under the limit, so the outer atoms' moves are unsure."]}, "run_times": {"this_property": ["The learned potential PET-OMat, first guess at the structure, which DFT may not use (7 atoms): 8 s on 4 vCPUs (Intel Xeon).", "The learned potential PET-OMat, screening and relaxations of candidate slabs, 3 runs (at most 112 atoms): from 42 s (1 face) to 4.3 min (16 faces) on 16 vCPUs, summing to 6.3 min.", "r²SCAN+rVV10 relaxation in a fixed cell, 4 runs (cell with vacuum): from 49 s (28 atoms, 30 k-points, 5 steps) to 72 s (21 atoms, 50 k-points, 8 steps) on 16 vCPUs (AMD EPYC), summing to 4.1 min.", "r²SCAN+rVV10 single point, 7 runs: from 21 s (7 atoms, 1,078 k-points) to 63 s (14 atoms, 560 k-points) on 16 vCPUs (AMD EPYC), summing to 5.2 min.", "Together these used 4.1 vCPU-hours.", "These runs were for 4 cuts of its faces together."]}}